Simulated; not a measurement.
{"material": "amorphous Hf₀.₉In₀.₁O₁.₉₅ on GaN", "family": "amorphous insulators on GaN and silicon carbide", "design": {"channel": "GaN", "host": "Hf", "guest": "In", "share": 0.1, "nitrogen": 0}, "what": "one periodic stack of amorphous Hf₀.₉In₀.₁O₁.₉₅ and GaN(0001), with two interfaces", "formula": "Ga120Hf32In4H18N120O79", "method": "Quenched from the melt with the learned potential PET-MAD, and partly relaxed in r²SCAN with the channel's inner planes held. The barriers use this stack's line-up, HSE06 edges for the channel, and dielectric-dependent PBE0 edges for the vibrating glass. The channel is two mirrored halves, whose backs are capped with hydrogen and face each other across a gap.", "check_against_measurements": {"summary": "Barriers for holes were compared with 18 photoemission values from three groups, mostly of simple oxides on GaN. A change of insulator within one group's values was 0.63 eV off, against 1.03 eV for predicting no change, but among the metal oxides alone it was hardly better than predicting no change. Barriers for electrons failed the same check (1.6 eV off, no better than no change), and oxynitrides, the interface's own dipole and the other properties are unchecked.", "properties": {"barrier for holes": {"bar": "missed, with an error in a change of 0.63 eV, where 0.5 was allowed and predicting no change gives 1.03", "least_change_taken_as_resolved": "0.65 eV"}}, "failed": {"barrier for electrons": "an error in a change of 1.63 eV, against a bar of 0.50 and 1.60 for predicting no change"}}, "known_limit": "Against 12 measured cases on GaN and SiC, ten of this method's conduction edges were within about 0.8 eV, as often high as low. MgO's was about 3 eV too low, and that of an oxide of Al and Ti 1.5 eV too high. So a change in the barrier for electrons between insulators was no better than predicting none.", "caveats": ["By our own rule, a cell is partly crystallised if its cations' strongest Bragg peak is over half a perfect crystal's. Glassy ones have 0.15 to 0.4 of it, and some lie between.", "The hybrid's gaps of these glasses can miss those of real films by about 2 eV either way. Silica's is 9.9 eV against a measured 8.9 (Afanas'ev and Stesmans, 2000), and MgO's barriers on GaN are 2.3 eV for holes and 0.1 for electrons, against a measured 1.2 and 2.8 (Supardan and colleagues, 2019)."], "against_photoemission": "This very pair wasn't compared. In the check's HfO₂ on GaN, the barrier for holes is 0.31 eV above the median of 2 series of measurements (whose values span 1.3 eV). This design may miss by another amount.", "quench_ps": 13.8, "partly_crystallised": false, "strongest_bragg_peak_of_the_cations": 0.374, "barriers_ev": {"electrons": 0.933, "holes": 1.614}, "r2scan_gap_at_one_k_point_ev": 2.413, "largest_force_left_ev_angstrom": 0.028, "structure_from_learned_potential": {"lattice_angstrom": [[9.567, 5.524, 0.0], [-9.567, 5.524, 0.0], [0.0, 0.0, 44.628]], "sites_fractional": [["Ga", 0.0035, 0.5042, 0.627], ["Ga", 0.1698, 0.8409, 0.6287], ["Ga", 0.0049, 0.0054, 0.6276], ["Ga", 0.1667, 0.3368, 0.6267], ["Ga", 0.3378, 0.6749, 0.6297], ["Ga", 0.3345, 0.1746, 0.6296], ["Ga", 0.4985, 0.5066, 0.6318], ["Ga", 0.6722, 0.8396, 0.6271], ["Ga", 0.4995, 0.0059, 0.6276], ["Ga", 0.6698, 0.337, 0.6303], ["Ga", 0.837, 0.6704, 0.6288], ["Ga", 0.839, 0.1726, 0.6287], ["N", 0.171, 0.6739, 0.6147], ["N", 0.3332, 0.0078, 0.6141], ["N", 0.1705, 0.1721, 0.6136], ["N", 0.335, 0.5061, 0.6147], ["N", 0.5047, 0.841, 0.6141], ["N", 0.5027, 0.3409, 0.6165], ["N", 0.6667, 0.6669, 0.6152], ["N", 0.8378, 0.0066, 0.6138], ["N", 0.6701, 0.1706, 0.6143], ["N", 0.835, 0.5031, 0.6147], ["N", 0.0025, 0.8363, 0.6136], ["N", 0.0016, 0.3378, 0.6131], ["Ga", 0.1679, 0.6681, 0.5708], ["Ga", 0.3329, 0.0011, 0.5705], ["Ga", 0.1675, 0.167, 0.5702], ["Ga", 0.3344, 0.5013, 0.571], ["Ga", 0.5004, 0.8343, 0.5705], ["Ga", 0.5005, 0.3346, 0.5717], ["Ga", 0.6662, 0.6656, 0.5711], ["Ga", 0.834, 0.0012, 0.5703], ["Ga", 0.6674, 0.1673, 0.5708], ["Ga", 0.833, 0.5001, 0.5708], ["Ga", 0.0004, 0.8334, 0.5704], ["Ga", 0.9999, 0.3335, 0.5699], ["N", 0.0, 0.5, 0.5562], ["N", 0.1667, 0.8333, 0.5562], ["N", 0.0, 0.0, 0.5562], ["N", 0.1667, 0.3333, 0.5562], ["N", 0.3333, 0.6667, 0.5562], ["N", 0.3333, 0.1667, 0.5562], ["N", 0.5, 0.5, 0.5562], ["N", 0.6667, 0.8333, 0.5562], ["N", 0.5, 0.0, 0.5562], ["N", 0.6667, 0.3333, 0.5562], ["N", 0.8333, 0.6667, 0.5562], ["N", 0.8333, 0.1667, 0.5562], ["Ga", 0.0, 0.5, 0.5123], ["Ga", 0.1667, 0.8333, 0.5123], ["Ga", 0.0, 0.0, 0.5123], ["Ga", 0.1667, 0.3333, 0.5123], ["Ga", 0.3333, 0.6667, 0.5123], ["Ga", 0.3333, 0.1667, 0.5123], ["Ga", 0.5, 0.5, 0.5123], ["Ga", 0.6667, 0.8333, 0.5123], ["Ga", 0.5, 0.0, 0.5123], ["Ga", 0.6667, 0.3333, 0.5123], ["Ga", 0.8333, 0.6667, 0.5123], ["Ga", 0.8333, 0.1667, 0.5123], ["N", 0.1667, 0.6667, 0.498], ["N", 0.3333, 1.0, 0.498], ["N", 0.1667, 0.1667, 0.498], ["N", 0.3333, 0.5, 0.498], ["N", 0.5, 0.8333, 0.498], ["N", 0.5, 0.3333, 0.498], ["N", 0.6667, 0.6667, 0.498], ["N", 0.8333, 1.0, 0.498], ["N", 0.6667, 0.1667, 0.498], ["N", 0.8333, 0.5, 0.498], ["N", 0.0, 0.8333, 0.498], ["N", 1.0, 0.3333, 0.498], ["Ga", 0.1667, 0.6667, 0.4541], ["Ga", 0.3333, 1.0, 0.4541], ["Ga", 0.1667, 0.1667, 0.4541], ["Ga", 0.3333, 0.5, 0.4541], ["Ga", 0.5, 0.8333, 0.4541], ["Ga", 0.5, 0.3333, 0.4541], ["Ga", 0.6667, 0.6667, 0.4541], ["Ga", 0.8333, 1.0, 0.4541], ["Ga", 0.6667, 0.1667, 0.4541], ["Ga", 0.8333, 0.5, 0.4541], ["Ga", 0.0, 0.8333, 0.4541], ["Ga", 1.0, 0.3333, 0.4541], ["N", 0.0, 0.5, 0.4398], ["N", 0.1667, 0.8333, 0.4398], ["N", 0.0, 0.0, 0.4398], ["N", 0.1667, 0.3333, 0.4398], ["N", 0.3333, 0.6667, 0.4398], ["N", 0.3333, 0.1667, 0.4398], ["N", 0.5, 0.5, 0.4398], ["N", 0.6667, 0.8333, 0.4398], ["N", 0.5, 0.0, 0.4398], ["N", 0.6667, 0.3333, 0.4398], ["N", 0.8333, 0.6667, 0.4398], ["N", 0.8333, 0.1667, 0.4398], ["Ga", 0.0, 0.5, 0.3959], ["Ga", 0.1667, 0.8333, 0.3959], ["Ga", 0.0, 0.0, 0.3959], ["Ga", 0.1667, 0.3333, 0.3959], ["Ga", 0.3333, 0.6667, 0.3959], ["Ga", 0.3333, 0.1667, 0.3959], ["Ga", 0.5, 0.5, 0.3959], ["Ga", 0.6667, 0.8333, 0.3959], ["Ga", 0.5, 0.0, 0.3959], ["Ga", 0.6667, 0.3333, 0.3959], ["Ga", 0.8333, 0.6667, 0.3959], ["Ga", 0.8333, 0.1667, 0.3959], ["N", 0.1667, 0.6667, 0.3816], ["N", 0.3333, 1.0, 0.3816], ["N", 0.1667, 0.1667, 0.3816], ["N", 0.3333, 0.5, 0.3816], ["N", 0.5, 0.8333, 0.3816], ["N", 0.5, 0.3333, 0.3816], ["N", 0.6667, 0.6667, 0.3816], ["N", 0.8333, 1.0, 0.3816], ["N", 0.6667, 0.1667, 0.3816], ["N", 0.8333, 0.5, 0.3816], ["N", 0.0, 0.8333, 0.3816], ["N", 1.0, 0.3333, 0.3816], ["H", 0.3333, 1.0, 0.3587], ["H", 0.1667, 0.1667, 0.3587], ["H", 0.3333, 0.5, 0.3587], ["H", 0.5, 0.8333, 0.3587], ["H", 0.6667, 0.6667, 0.3587], ["H", 0.6667, 0.1667, 0.3587], ["H", 0.8333, 0.5, 0.3587], ["H", 0.0, 0.8333, 0.3587], ["H", 1.0, 0.3333, 0.3587], ["Ga", 0.9971, 0.4945, 0.9993], ["Ga", 0.1607, 0.8274, 0.9996], ["Ga", 0.9954, 0.993, 0.9996], ["Ga", 0.1622, 0.324, 0.0001], ["Ga", 0.33, 0.6557, 0.9984], ["Ga", 0.3297, 0.1555, 0.0002], ["Ga", 0.4924, 0.492, 0.9993], ["Ga", 0.6647, 0.8283, 0.0011], ["Ga", 0.4915, 0.9855, 0.9975], ["Ga", 0.6631, 0.3239, 0.0032], ["Ga", 0.8287, 0.6602, 0.0002], ["Ga", 0.8302, 0.163, 0.9998], ["N", 0.1655, 0.6612, 0.0128], ["N", 0.3315, 0.9915, 0.0145], ["N", 0.1639, 0.1582, 0.0138], ["N", 0.3272, 0.4908, 0.0143], ["N", 0.4945, 0.8235, 0.0138], ["N", 0.4952, 0.3271, 0.0143], ["N", 0.6587, 0.6578, 0.0142], ["N", 0.8308, 0.9969, 0.0145], ["N", 0.6592, 0.1526, 0.014], ["N", 0.8305, 0.4947, 0.0148], ["N", 0.9953, 0.8281, 0.0147], ["N", 0.9978, 0.3281, 0.0144], ["Ga", 0.167, 0.6662, 0.0573], ["Ga", 0.3337, 0.9988, 0.0579], ["Ga", 0.1664, 0.1655, 0.0579], ["Ga", 0.3328, 0.4992, 0.058], ["Ga", 0.499, 0.8323, 0.0576], ["Ga", 0.499, 0.333, 0.0581], ["Ga", 0.6655, 0.6652, 0.058], ["Ga", 0.8334, 1.0, 0.0581], ["Ga", 0.6654, 0.1634, 0.058], ["Ga", 0.8338, 0.5001, 0.0583], ["Ga", 0.9998, 0.8331, 0.0581], ["Ga", 0.9999, 0.333, 0.058], ["N", 0.0, 0.5, 0.0725], ["N", 0.1667, 0.8333, 0.0725], ["N", 0.0, 0.0, 0.0725], ["N", 0.1667, 0.3333, 0.0725], ["N", 0.3333, 0.6667, 0.0725], ["N", 0.3333, 0.1667, 0.0725], ["N", 0.5, 0.5, 0.0725], ["N", 0.6667, 0.8333, 0.0725], ["N", 0.5, 0.0, 0.0725], ["N", 0.6667, 0.3333, 0.0725], ["N", 0.8333, 0.6667, 0.0725], ["N", 0.8333, 0.1667, 0.0725], ["Ga", 0.0, 0.5, 0.1164], ["Ga", 0.1667, 0.8333, 0.1164], ["Ga", 0.0, 0.0, 0.1164], ["Ga", 0.1667, 0.3333, 0.1164], ["Ga", 0.3333, 0.6667, 0.1164], ["Ga", 0.3333, 0.1667, 0.1164], ["Ga", 0.5, 0.5, 0.1164], ["Ga", 0.6667, 0.8333, 0.1164], ["Ga", 0.5, 0.0, 0.1164], ["Ga", 0.6667, 0.3333, 0.1164], ["Ga", 0.8333, 0.6667, 0.1164], ["Ga", 0.8333, 0.1667, 0.1164], ["N", 0.1667, 0.6667, 0.1307], ["N", 0.3333, 1.0, 0.1307], ["N", 0.1667, 0.1667, 0.1307], ["N", 0.3333, 0.5, 0.1307], ["N", 0.5, 0.8333, 0.1307], ["N", 0.5, 0.3333, 0.1307], ["N", 0.6667, 0.6667, 0.1307], ["N", 0.8333, 1.0, 0.1307], ["N", 0.6667, 0.1667, 0.1307], ["N", 0.8333, 0.5, 0.1307], ["N", 0.0, 0.8333, 0.1307], ["N", 1.0, 0.3333, 0.1307], ["Ga", 0.1667, 0.6667, 0.1746], ["Ga", 0.3333, 1.0, 0.1746], ["Ga", 0.1667, 0.1667, 0.1746], ["Ga", 0.3333, 0.5, 0.1746], ["Ga", 0.5, 0.8333, 0.1746], ["Ga", 0.5, 0.3333, 0.1746], ["Ga", 0.6667, 0.6667, 0.1746], ["Ga", 0.8333, 1.0, 0.1746], ["Ga", 0.6667, 0.1667, 0.1746], ["Ga", 0.8333, 0.5, 0.1746], ["Ga", 0.0, 0.8333, 0.1746], ["Ga", 1.0, 0.3333, 0.1746], ["N", 0.0, 0.5, 0.1889], ["N", 0.1667, 0.8333, 0.1889], ["N", 0.0, 0.0, 0.1889], ["N", 0.1667, 0.3333, 0.1889], ["N", 0.3333, 0.6667, 0.1889], ["N", 0.3333, 0.1667, 0.1889], ["N", 0.5, 0.5, 0.1889], ["N", 0.6667, 0.8333, 0.1889], ["N", 0.5, 0.0, 0.1889], ["N", 0.6667, 0.3333, 0.1889], ["N", 0.8333, 0.6667, 0.1889], ["N", 0.8333, 0.1667, 0.1889], ["Ga", 0.0, 0.5, 0.2328], ["Ga", 0.1667, 0.8333, 0.2328], ["Ga", 0.0, 0.0, 0.2328], ["Ga", 0.1667, 0.3333, 0.2328], ["Ga", 0.3333, 0.6667, 0.2328], ["Ga", 0.3333, 0.1667, 0.2328], ["Ga", 0.5, 0.5, 0.2328], ["Ga", 0.6667, 0.8333, 0.2328], ["Ga", 0.5, 0.0, 0.2328], ["Ga", 0.6667, 0.3333, 0.2328], ["Ga", 0.8333, 0.6667, 0.2328], ["Ga", 0.8333, 0.1667, 0.2328], ["N", 0.1667, 0.6667, 0.2471], ["N", 0.3333, 1.0, 0.2471], ["N", 0.1667, 0.1667, 0.2471], ["N", 0.3333, 0.5, 0.2471], ["N", 0.5, 0.8333, 0.2471], ["N", 0.5, 0.3333, 0.2471], ["N", 0.6667, 0.6667, 0.2471], ["N", 0.8333, 1.0, 0.2471], ["N", 0.6667, 0.1667, 0.2471], ["N", 0.8333, 0.5, 0.2471], ["N", 0.0, 0.8333, 0.2471], ["N", 1.0, 0.3333, 0.2471], ["H", 0.3333, 1.0, 0.27], ["H", 0.1667, 0.1667, 0.27], ["H", 0.3333, 0.5, 0.27], ["H", 0.5, 0.8333, 0.27], ["H", 0.6667, 0.6667, 0.27], ["H", 0.6667, 0.1667, 0.27], ["H", 0.8333, 0.5, 0.27], ["H", 0.0, 0.8333, 0.27], ["H", 1.0, 0.3333, 0.27], ["O", 0.3532, 0.1458, 0.959], ["Hf", 0.6156, 0.1116, 0.8754], ["Hf", 0.3136, 0.3492, 0.6963], ["O", 0.9418, 0.6693, 0.8466], ["Hf", 0.2303, 0.6434, 0.7569], ["O", 0.6785, 0.5248, 0.8406], ["O", 0.6557, 0.3031, 0.9621], ["O", 0.43, 0.2171, 0.8238], ["O", 0.6104, 0.1273, 0.8264], ["O", 0.2084, 0.0333, 0.9014], ["O", 0.3996, 0.0217, 0.8618], ["O", 0.4606, 0.0877, 0.7764], ["O", 0.3437, 0.5755, 0.7886], ["O", 0.4844, 0.1562, 0.9092], ["O", 0.1868, 0.8545, 0.6709], ["Hf", 0.7906, 0.5374, 0.8799], ["O", 0.8626, 0.6869, 0.67], ["O", 0.1913, 0.4012, 0.7215], ["Hf", 0.3051, 0.9668, 0.9318], ["O", 0.2759, 0.8596, 0.731], ["O", 0.7713, 0.5062, 0.7338], ["O", 0.2139, 0.0112, 0.7939], ["O", 0.6081, 0.9564, 0.712], ["Hf", 0.824, 0.3653, 0.9341], ["Hf", 0.6767, 0.1712, 0.6929], ["O", 0.5095, 0.1212, 0.7214], ["O", 0.6708, 0.6876, 0.7801], ["In", 0.1825, 0.4028, 0.8085], ["Hf", 0.2998, 0.4513, 0.9276], ["Hf", 0.3695, 0.1851, 0.872], ["O", 0.9896, 0.8056, 0.7217], ["O", 0.1776, 0.0747, 0.8498], ["Hf", 0.3829, 0.9846, 0.8167], ["O", 0.3512, 0.626, 0.9003], ["O", 0.0639, 0.4739, 0.7835], ["In", 0.9965, 0.3646, 0.8714], ["O", 0.1619, 0.8546, 0.9596], ["Hf", 0.7979, 0.9024, 0.7614], ["O", 0.8956, 0.7508, 0.8959], ["Hf", 0.6213, 0.5341, 0.7469], ["O", 0.3539, 0.6305, 0.9569], ["Hf", 0.3145, 0.7487, 0.8713], ["O", 0.6979, 0.4552, 0.9183], ["O", 0.9707, 0.0029, 0.9582], ["O", 0.4313, 0.3729, 0.7345], ["Hf", 0.0659, 0.0599, 0.8125], ["O", 0.9798, 0.4842, 0.9587], ["Hf", 0.5269, 0.7551, 0.6974], ["O", 0.4581, 0.4551, 0.9572], ["Hf", 0.8783, 0.4369, 0.7564], ["O", 0.8203, 0.6829, 0.9604], ["O", 0.0247, 0.5096, 0.6686], ["Hf", 0.5103, 0.7556, 0.8026], ["O", 0.3684, 0.8246, 0.7844], ["O", 0.2011, 0.801, 0.8972], ["O", 0.4882, 0.0361, 0.6681], ["O", 0.3838, 0.3434, 0.9026], ["Hf", 0.5056, 0.794, 0.9318], ["O", 0.8963, 0.0702, 0.7911], ["O", 0.1941, 0.8094, 0.837], ["O", 0.6729, 0.7188, 0.7231], ["Hf", 0.33, 0.0261, 0.6956], ["Hf", 0.4863, 0.9524, 0.7477], ["O", 0.8022, 0.2178, 0.9014], ["Hf", 0.8265, 0.8217, 0.9337], ["O", 0.4152, 0.7234, 0.736], ["O", 0.6796, 0.3228, 0.6707], ["O", 0.5648, 0.3898, 0.7818], ["O", 0.06, 0.5534, 0.7266], ["Hf", 0.086, 0.8727, 0.8716], ["O", 0.846, 0.2918, 0.7232], ["In", 0.023, 0.673, 0.6926], ["O", 0.4644, 0.5067, 0.6743], ["Hf", 0.7982, 0.7002, 0.817], ["O", 0.0278, 0.2415, 0.834], ["O", 0.4497, 0.8313, 0.8363], ["O", 0.0062, 0.9985, 0.6678], ["O", 0.3238, 0.1847, 0.6731], ["In", 0.7587, 0.8875, 0.8696], ["Hf", 0.5067, 0.3188, 0.9368], ["O", 0.6944, 0.8328, 0.6683], ["O", 0.1581, 0.3093, 0.958], ["O", 0.2496, 0.0843, 0.7352], ["Hf", 0.9772, 0.1653, 0.9327], ["O", 0.1057, 0.7167, 0.7774], ["Hf", 0.1247, 0.8888, 0.7554], ["O", 0.8917, 0.9944, 0.7258], ["O", 0.2175, 0.2462, 0.7914], ["O", 0.6701, 0.8394, 0.9594], ["O", 0.6547, 0.7594, 0.8322], ["O", 0.376, 0.707, 0.6695], ["Hf", 0.0244, 0.3649, 0.6963], ["O", 0.6494, 0.7615, 0.9065], ["O", 0.8445, 0.1924, 0.9579], ["O", 0.9496, 0.8705, 0.7827], ["Hf", 0.3721, 0.2161, 0.7723], ["O", 0.8997, 0.0054, 0.9042], ["O", 0.8453, 0.5455, 0.7954], ["Hf", 0.6521, 0.3397, 0.8183], ["O", 0.4589, 0.9337, 0.9556], ["O", 0.7534, 0.059, 0.8534], ["Hf", 0.867, 0.8579, 0.6929], ["O", 0.9284, 0.488, 0.8946], ["O", 0.6311, 0.9229, 0.7754], ["Hf", 0.8182, 0.1755, 0.815], ["O", 0.9259, 0.89, 0.8412], ["O", 0.8763, 0.3743, 0.8343], ["O", 0.1531, 0.3258, 0.6679], ["O", 0.1086, 0.3328, 0.9047], ["O", 0.5014, 0.9071, 0.8958], ["O", 0.1665, 0.5528, 0.8454], ["Hf", 0.0416, 0.6074, 0.8181], ["O", 0.7604, 0.273, 0.783], ["O", 0.6295, 0.3062, 0.8658], ["O", 0.8541, 0.196, 0.6704]]}, "structure_after_r2scan": {"lattice_angstrom": [[9.567, 5.524, 0.0], [-9.567, 5.524, 0.0], [0.0, 0.0, 44.628]], "sites_fractional": [["Ga", 0.0038, 0.5034, 0.6271], ["Ga", 0.1699, 0.8396, 0.6288], ["Ga", 0.0046, 0.0044, 0.6276], ["Ga", 0.1665, 0.336, 0.6266], ["Ga", 0.3383, 0.6739, 0.6301], ["Ga", 0.3345, 0.1735, 0.6294], ["Ga", 0.4978, 0.5049, 0.632], ["Ga", 0.672, 0.8389, 0.6273], ["Ga", 0.5, 0.0055, 0.6277], ["Ga", 0.6699, 0.3368, 0.6302], ["Ga", 0.8366, 0.6699, 0.6288], ["Ga", 0.8387, 0.1716, 0.6288], ["N", 0.1716, 0.6731, 0.6148], ["N", 0.3336, 0.007, 0.6143], ["N", 0.1704, 0.1712, 0.6136], ["N", 0.335, 0.5055, 0.6148], ["N", 0.5047, 0.8403, 0.6143], ["N", 0.5025, 0.3399, 0.6164], ["N", 0.6663, 0.6664, 0.6154], ["N", 0.8376, 0.0058, 0.6138], ["N", 0.6703, 0.1703, 0.6144], ["N", 0.8356, 0.503, 0.6147], ["N", 0.0028, 0.8357, 0.6137], ["N", 0.0014, 0.337, 0.6132], ["Ga", 0.168, 0.668, 0.5709], ["Ga", 0.333, 0.001, 0.5705], ["Ga", 0.1674, 0.1669, 0.5702], ["Ga", 0.3344, 0.5013, 0.571], ["Ga", 0.5005, 0.8343, 0.5707], ["Ga", 0.5005, 0.3347, 0.5717], ["Ga", 0.6661, 0.6656, 0.5712], ["Ga", 0.8339, 0.0011, 0.5704], ["Ga", 0.6674, 0.1673, 0.5709], ["Ga", 0.8332, 0.5002, 0.5708], ["Ga", 0.0004, 0.8333, 0.5705], ["Ga", 0.9998, 0.3334, 0.57], ["N", 0.0, 0.5, 0.5562], ["N", 0.1667, 0.8333, 0.5562], ["N", 0.0, 0.0, 0.5562], ["N", 0.1667, 0.3333, 0.5562], ["N", 0.3333, 0.6667, 0.5562], ["N", 0.3333, 0.1667, 0.5562], ["N", 0.5, 0.5, 0.5562], ["N", 0.6667, 0.8333, 0.5562], ["N", 0.5, 0.0, 0.5562], ["N", 0.6667, 0.3333, 0.5562], ["N", 0.8333, 0.6667, 0.5562], ["N", 0.8333, 0.1667, 0.5562], ["Ga", 0.0, 0.5, 0.5123], ["Ga", 0.1667, 0.8333, 0.5123], ["Ga", 0.0, 0.0, 0.5123], ["Ga", 0.1667, 0.3333, 0.5123], ["Ga", 0.3333, 0.6667, 0.5123], ["Ga", 0.3333, 0.1667, 0.5123], ["Ga", 0.5, 0.5, 0.5123], ["Ga", 0.6667, 0.8333, 0.5123], ["Ga", 0.5, 0.0, 0.5123], ["Ga", 0.6667, 0.3333, 0.5123], ["Ga", 0.8333, 0.6667, 0.5123], ["Ga", 0.8333, 0.1667, 0.5123], ["N", 0.1667, 0.6667, 0.498], ["N", 0.3333, 1.0, 0.498], ["N", 0.1667, 0.1667, 0.498], ["N", 0.3333, 0.5, 0.498], ["N", 0.5, 0.8333, 0.498], ["N", 0.5, 0.3333, 0.498], ["N", 0.6667, 0.6667, 0.498], ["N", 0.8333, 1.0, 0.498], ["N", 0.6667, 0.1667, 0.498], ["N", 0.8333, 0.5, 0.498], ["N", 0.0, 0.8333, 0.498], ["N", 1.0, 0.3333, 0.498], ["Ga", 0.1667, 0.6667, 0.4541], ["Ga", 0.3333, 1.0, 0.4541], ["Ga", 0.1667, 0.1667, 0.4541], ["Ga", 0.3333, 0.5, 0.4541], ["Ga", 0.5, 0.8333, 0.4541], ["Ga", 0.5, 0.3333, 0.4541], ["Ga", 0.6667, 0.6667, 0.4541], ["Ga", 0.8333, 1.0, 0.4541], ["Ga", 0.6667, 0.1667, 0.4541], ["Ga", 0.8333, 0.5, 0.4541], ["Ga", 0.0, 0.8333, 0.4541], ["Ga", 1.0, 0.3333, 0.4541], ["N", 0.0, 0.5, 0.4398], ["N", 0.1667, 0.8333, 0.4398], ["N", 0.0, 0.0, 0.4398], ["N", 0.1667, 0.3333, 0.4398], ["N", 0.3333, 0.6667, 0.4398], ["N", 0.3333, 0.1667, 0.4398], ["N", 0.5, 0.5, 0.4398], ["N", 0.6667, 0.8333, 0.4398], ["N", 0.5, 0.0, 0.4398], ["N", 0.6667, 0.3333, 0.4398], ["N", 0.8333, 0.6667, 0.4398], ["N", 0.8333, 0.1667, 0.4398], ["Ga", 0.0, 0.5, 0.3959], ["Ga", 0.1667, 0.8333, 0.3959], ["Ga", 0.0, 0.0, 0.3959], ["Ga", 0.1667, 0.3333, 0.3959], ["Ga", 0.3333, 0.6667, 0.3959], ["Ga", 0.3333, 0.1667, 0.3959], ["Ga", 0.5, 0.5, 0.3959], ["Ga", 0.6667, 0.8333, 0.3959], ["Ga", 0.5, 0.0, 0.3959], ["Ga", 0.6667, 0.3333, 0.3959], ["Ga", 0.8333, 0.6667, 0.3959], ["Ga", 0.8333, 0.1667, 0.3959], ["N", 0.1667, 0.6667, 0.3816], ["N", 0.3333, 1.0, 0.3816], ["N", 0.1667, 0.1667, 0.3816], ["N", 0.3333, 0.5, 0.3816], ["N", 0.5, 0.8333, 0.3816], ["N", 0.5, 0.3333, 0.3816], ["N", 0.6667, 0.6667, 0.3816], ["N", 0.8333, 1.0, 0.3816], ["N", 0.6667, 0.1667, 0.3816], ["N", 0.8333, 0.5, 0.3816], ["N", 0.0, 0.8333, 0.3816], ["N", 1.0, 0.3333, 0.3816], ["H", 0.3333, 1.0, 0.3587], ["H", 0.1667, 0.1667, 0.3587], ["H", 0.3333, 0.5, 0.3587], ["H", 0.5, 0.8333, 0.3587], ["H", 0.6667, 0.6667, 0.3587], ["H", 0.6667, 0.1667, 0.3587], ["H", 0.8333, 0.5, 0.3587], ["H", 0.0, 0.8333, 0.3587], ["H", 1.0, 0.3333, 0.3587], ["Ga", 0.9989, 0.4976, 0.9995], ["Ga", 0.1627, 0.8309, 0.9997], ["Ga", 0.997, 0.9961, 0.9999], ["Ga", 0.164, 0.3271, 0.0003], ["Ga", 0.3321, 0.6589, 0.9986], ["Ga", 0.3319, 0.1586, 0.0002], ["Ga", 0.4938, 0.4948, 0.9994], ["Ga", 0.6661, 0.8312, 0.0013], ["Ga", 0.4931, 0.9885, 0.9979], ["Ga", 0.6646, 0.3271, 0.0032], ["Ga", 0.8304, 0.6637, 0.0003], ["Ga", 0.8319, 0.1661, 0.9999], ["N", 0.1674, 0.6643, 0.0129], ["N", 0.3332, 0.9946, 0.0147], ["N", 0.1659, 0.1611, 0.0138], ["N", 0.3289, 0.4935, 0.0144], ["N", 0.4963, 0.8263, 0.014], ["N", 0.4968, 0.3299, 0.0144], ["N", 0.6602, 0.6606, 0.0142], ["N", 0.8323, 0.9998, 0.0146], ["N", 0.661, 0.1559, 0.014], ["N", 0.8321, 0.4977, 0.0147], ["N", 0.9971, 0.8311, 0.0148], ["N", 0.9996, 0.331, 0.0145], ["Ga", 0.1672, 0.6666, 0.0573], ["Ga", 0.3339, 0.9993, 0.058], ["Ga", 0.1666, 0.1658, 0.0579], ["Ga", 0.3329, 0.4995, 0.058], ["Ga", 0.4991, 0.8327, 0.0578], ["Ga", 0.4991, 0.3332, 0.0582], ["Ga", 0.6656, 0.6656, 0.058], ["Ga", 0.8335, 0.0004, 0.0581], ["Ga", 0.6655, 0.1638, 0.058], ["Ga", 0.8339, 0.5006, 0.0583], ["Ga", 0.9999, 0.8335, 0.0581], ["Ga", 0.0001, 0.3333, 0.058], ["N", 0.0, 0.5, 0.0725], ["N", 0.1667, 0.8333, 0.0725], ["N", 0.0, 0.0, 0.0725], ["N", 0.1667, 0.3333, 0.0725], ["N", 0.3333, 0.6667, 0.0725], ["N", 0.3333, 0.1667, 0.0725], ["N", 0.5, 0.5, 0.0725], ["N", 0.6667, 0.8333, 0.0725], ["N", 0.5, 0.0, 0.0725], ["N", 0.6667, 0.3333, 0.0725], ["N", 0.8333, 0.6667, 0.0725], ["N", 0.8333, 0.1667, 0.0725], ["Ga", 0.0, 0.5, 0.1164], ["Ga", 0.1667, 0.8333, 0.1164], ["Ga", 0.0, 0.0, 0.1164], ["Ga", 0.1667, 0.3333, 0.1164], ["Ga", 0.3333, 0.6667, 0.1164], ["Ga", 0.3333, 0.1667, 0.1164], ["Ga", 0.5, 0.5, 0.1164], ["Ga", 0.6667, 0.8333, 0.1164], ["Ga", 0.5, 0.0, 0.1164], ["Ga", 0.6667, 0.3333, 0.1164], ["Ga", 0.8333, 0.6667, 0.1164], ["Ga", 0.8333, 0.1667, 0.1164], ["N", 0.1667, 0.6667, 0.1307], ["N", 0.3333, 1.0, 0.1307], ["N", 0.1667, 0.1667, 0.1307], ["N", 0.3333, 0.5, 0.1307], ["N", 0.5, 0.8333, 0.1307], ["N", 0.5, 0.3333, 0.1307], ["N", 0.6667, 0.6667, 0.1307], ["N", 0.8333, 1.0, 0.1307], ["N", 0.6667, 0.1667, 0.1307], ["N", 0.8333, 0.5, 0.1307], ["N", 0.0, 0.8333, 0.1307], ["N", 1.0, 0.3333, 0.1307], ["Ga", 0.1667, 0.6667, 0.1746], ["Ga", 0.3333, 1.0, 0.1746], ["Ga", 0.1667, 0.1667, 0.1746], ["Ga", 0.3333, 0.5, 0.1746], ["Ga", 0.5, 0.8333, 0.1746], ["Ga", 0.5, 0.3333, 0.1746], ["Ga", 0.6667, 0.6667, 0.1746], ["Ga", 0.8333, 1.0, 0.1746], ["Ga", 0.6667, 0.1667, 0.1746], ["Ga", 0.8333, 0.5, 0.1746], ["Ga", 0.0, 0.8333, 0.1746], ["Ga", 1.0, 0.3333, 0.1746], ["N", 0.0, 0.5, 0.1889], ["N", 0.1667, 0.8333, 0.1889], ["N", 0.0, 0.0, 0.1889], ["N", 0.1667, 0.3333, 0.1889], ["N", 0.3333, 0.6667, 0.1889], ["N", 0.3333, 0.1667, 0.1889], ["N", 0.5, 0.5, 0.1889], ["N", 0.6667, 0.8333, 0.1889], ["N", 0.5, 0.0, 0.1889], ["N", 0.6667, 0.3333, 0.1889], ["N", 0.8333, 0.6667, 0.1889], ["N", 0.8333, 0.1667, 0.1889], ["Ga", 0.0, 0.5, 0.2328], ["Ga", 0.1667, 0.8333, 0.2328], ["Ga", 0.0, 0.0, 0.2328], ["Ga", 0.1667, 0.3333, 0.2328], ["Ga", 0.3333, 0.6667, 0.2328], ["Ga", 0.3333, 0.1667, 0.2328], ["Ga", 0.5, 0.5, 0.2328], ["Ga", 0.6667, 0.8333, 0.2328], ["Ga", 0.5, 0.0, 0.2328], ["Ga", 0.6667, 0.3333, 0.2328], ["Ga", 0.8333, 0.6667, 0.2328], ["Ga", 0.8333, 0.1667, 0.2328], ["N", 0.1667, 0.6667, 0.2471], ["N", 0.3333, 1.0, 0.2471], ["N", 0.1667, 0.1667, 0.2471], ["N", 0.3333, 0.5, 0.2471], ["N", 0.5, 0.8333, 0.2471], ["N", 0.5, 0.3333, 0.2471], ["N", 0.6667, 0.6667, 0.2471], ["N", 0.8333, 1.0, 0.2471], ["N", 0.6667, 0.1667, 0.2471], ["N", 0.8333, 0.5, 0.2471], ["N", 0.0, 0.8333, 0.2471], ["N", 1.0, 0.3333, 0.2471], ["H", 0.3333, 1.0, 0.27], ["H", 0.1667, 0.1667, 0.27], ["H", 0.3333, 0.5, 0.27], ["H", 0.5, 0.8333, 0.27], ["H", 0.6667, 0.6667, 0.27], ["H", 0.6667, 0.1667, 0.27], ["H", 0.8333, 0.5, 0.27], ["H", 0.0, 0.8333, 0.27], ["H", 1.0, 0.3333, 0.27], ["O", 0.357, 0.1504, 0.9591], ["Hf", 0.6154, 0.1166, 0.8758], ["Hf", 0.31, 0.344, 0.6962], ["O", 0.9408, 0.6728, 0.8469], ["Hf", 0.2309, 0.6507, 0.7572], ["O", 0.6774, 0.5281, 0.8403], ["O", 0.6584, 0.3104, 0.9621], ["O", 0.4294, 0.2213, 0.8242], ["O", 0.6096, 0.1317, 0.8266], ["O", 0.2094, 0.0377, 0.9018], ["O", 0.3993, 0.0268, 0.8619], ["O", 0.4617, 0.0955, 0.7766], ["O", 0.3434, 0.5826, 0.7893], ["O", 0.485, 0.162, 0.9091], ["O", 0.186, 0.8527, 0.671], ["Hf", 0.7896, 0.5384, 0.8797], ["O", 0.8597, 0.686, 0.6701], ["O", 0.1856, 0.3925, 0.7217], ["Hf", 0.3088, 0.9713, 0.9316], ["O", 0.2772, 0.8642, 0.7318], ["O", 0.7709, 0.5096, 0.7342], ["O", 0.2138, 0.0165, 0.7938], ["O", 0.6098, 0.9609, 0.7129], ["Hf", 0.8266, 0.3717, 0.9343], ["Hf", 0.6775, 0.1743, 0.6933], ["O", 0.5093, 0.1244, 0.7214], ["O", 0.6707, 0.6917, 0.7799], ["In", 0.1828, 0.4081, 0.8088], ["Hf", 0.3006, 0.4558, 0.9276], ["Hf", 0.3672, 0.1885, 0.8722], ["O", 0.9895, 0.8057, 0.7216], ["O", 0.1763, 0.0779, 0.8501], ["Hf", 0.3819, 0.9908, 0.8168], ["O", 0.3521, 0.6318, 0.9007], ["O", 0.065, 0.48, 0.7837], ["In", 0.9955, 0.3669, 0.8715], ["O", 0.1672, 0.8593, 0.9597], ["Hf", 0.7976, 0.9067, 0.7618], ["O", 0.8948, 0.755, 0.896], ["Hf", 0.6195, 0.5363, 0.7467], ["O", 0.3566, 0.6351, 0.9573], ["Hf", 0.3138, 0.7535, 0.8716], ["O", 0.6992, 0.4621, 0.9185], ["O", 0.9724, 0.0076, 0.9586], ["O", 0.43, 0.3755, 0.7347], ["Hf", 0.0661, 0.064, 0.8126], ["O", 0.9831, 0.4887, 0.9589], ["Hf", 0.5276, 0.7604, 0.6981], ["O", 0.4588, 0.4584, 0.9575], ["Hf", 0.8794, 0.4409, 0.7565], ["O", 0.8241, 0.6898, 0.9606], ["O", 0.0232, 0.5078, 0.6688], ["Hf", 0.5108, 0.7619, 0.8032], ["O", 0.3699, 0.8322, 0.7851], ["O", 0.2, 0.805, 0.8975], ["O", 0.4883, 0.0337, 0.6684], ["O", 0.3842, 0.3483, 0.9027], ["Hf", 0.507, 0.7987, 0.932], ["O", 0.8958, 0.0732, 0.7914], ["O", 0.1935, 0.8146, 0.8373], ["O", 0.6711, 0.7203, 0.7229], ["Hf", 0.3302, 0.0245, 0.6954], ["Hf", 0.4875, 0.9592, 0.7485], ["O", 0.8007, 0.2212, 0.9019], ["Hf", 0.828, 0.8272, 0.9338], ["O", 0.4156, 0.7276, 0.7366], ["O", 0.6777, 0.3229, 0.6706], ["O", 0.5639, 0.3948, 0.782], ["O", 0.0616, 0.5564, 0.7269], ["Hf", 0.0853, 0.8759, 0.872], ["O", 0.8451, 0.2949, 0.7233], ["In", 0.0201, 0.671, 0.6926], ["O", 0.4611, 0.4997, 0.6742], ["Hf", 0.7969, 0.7032, 0.8169], ["O", 0.0275, 0.2459, 0.8339], ["O", 0.4502, 0.8354, 0.8371], ["O", 0.0042, 0.9973, 0.6678], ["O", 0.3223, 0.1814, 0.6728], ["In", 0.7625, 0.8938, 0.8696], ["Hf", 0.5086, 0.3244, 0.9366], ["O", 0.6932, 0.8352, 0.6686], ["O", 0.1607, 0.3138, 0.9583], ["O", 0.2489, 0.0874, 0.7348], ["Hf", 0.9801, 0.1697, 0.933], ["O", 0.1066, 0.7232, 0.7778], ["Hf", 0.1227, 0.893, 0.7553], ["O", 0.895, 0.9941, 0.7263], ["O", 0.2175, 0.251, 0.7918], ["O", 0.6712, 0.8429, 0.9597], ["O", 0.6552, 0.7639, 0.8324], ["O", 0.3756, 0.705, 0.67], ["Hf", 0.0233, 0.3623, 0.6963], ["O", 0.6506, 0.7694, 0.9065], ["O", 0.8477, 0.1973, 0.9581], ["O", 0.9499, 0.8751, 0.7825], ["Hf", 0.3711, 0.2214, 0.772], ["O", 0.9036, 0.0111, 0.9043], ["O", 0.8464, 0.5496, 0.7954], ["Hf", 0.6511, 0.3429, 0.8181], ["O", 0.4621, 0.939, 0.9562], ["O", 0.753, 0.0635, 0.8537], ["Hf", 0.8654, 0.8575, 0.6929], ["O", 0.9283, 0.4911, 0.8948], ["O", 0.6315, 0.9292, 0.7761], ["Hf", 0.8172, 0.1788, 0.8151], ["O", 0.9261, 0.8935, 0.841], ["O", 0.8758, 0.3782, 0.8345], ["O", 0.1519, 0.3243, 0.6677], ["O", 0.1093, 0.3381, 0.905], ["O", 0.4965, 0.9134, 0.897], ["O", 0.1651, 0.5574, 0.8462], ["Hf", 0.0415, 0.6124, 0.8185], ["O", 0.7616, 0.2776, 0.7832], ["O", 0.6321, 0.3116, 0.866], ["O", 0.8522, 0.1943, 0.6705]]}, "definitions": "The barrier for holes is the channel's valence edge less the insulator's, and that for electrons is the insulator's conduction edge less the channel's. By our own rule, the glass's valence edge passes over one filled level for every 20 anions, which in oxides usually puts it 0.2 to 0.7 eV under the highest, and with nitrogen can put it further. Its conduction edge passes over up to as many empty levels that are spread over fewer than ten atoms.", "run_times": ["r²SCAN and HSE06 on the channel's crystal (4 atoms): 11 s on 16 vCPUs (Intel Xeon).", "melt, quench and vibrations of the glass with PET-MAD, 6 runs (106 atoms): 1,585 to 1,782 s each on 4 vCPUs (AMD EPYC, Intel Xeon).", "r²SCAN relaxation of the glass in the DFT code, 6 runs (106 atoms): 212 to 595 s each on 16 vCPUs (AMD EPYC).", "levels of the glass in the DFT code, once with HSE06 and twice with dielectric-dependent PBE0, 6 runs (106 atoms): 540 to 1,050 s each on 16 vCPUs (AMD EPYC).", "melt and quench of the insulator on the channel with PET-MAD, 10 runs (283 atoms): 709 to 3,453 s each on 16 vCPUs (AMD EPYC, Intel Xeon).", "r²SCAN relaxation of the stack in the DFT code, 10 runs (373 atoms): 553 to 808 s each on 16 vCPUs (AMD EPYC, Intel Xeon)."]}